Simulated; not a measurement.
{"formula": "AgPdF6", "space_group": "P-1", "property": "infrared spectrum", "method": {"name": "r²SCAN, from the harmonic vibrations at Γ and the Born charges, with those charges from Berry phases, and with the electronic permittivity in HSE06", "program": "dft", "known_error": "In our tests of r²SCAN on 200 measured infrared and Raman lines of 41 crystals, half of the frequencies were within 1.6% and nine in ten within 7%, soft ones worst, but no intensity was compared with a measurement; none of those tests was on a magnet."}, "notes": ["In our tests HSE06's electronic permittivity was 5% below the measured one in MnO, and 7 to 25% below PBEsol+U's in four oxides.", "By symmetry, the optical modes are 21Ag, seen in Raman spectra alone; and 24Au, seen in infrared spectra alone.", "Only a few kinds of bond are examined in naming a mode's motion, so it may also stretch others.", "The lines are at their harmonic, transverse frequencies. Stability away from Γ wasn't calculated. Intensities are areas, averaged over directions and for a mole of the formula as it's written. A relative one has the largest as 100, and is null where symmetry forbids the line. Only the main shares of the kinetic energy are given.", "The remaining notes are on the crystal's structure and ground state.", "r²SCAN can choose the wrong magnetic order, or give one to a crystal that really has none."], "caution": "The crystal's structure or ground state is in some doubt; see the notes after the results.", "structure": {"cell": {"a": 4.973, "b": 5.037, "c": 10.033, "alpha": 77.1, "beta": 77.61, "gamma": 60.98}, "sites": [["Ag", "1a", 0, 0, 0], ["Ag", "1h", 0.5, 0.5, 0.5], ["Pd", "2i", 0.2019, 0.2856, 0.2497], ["F", "2i", 0.0768, 0.6717, 0.8687], ["F", "2i", 0.138, 0.437, 0.6328], ["F", "2i", 0.1579, 0.951, 0.3626], ["F", "2i", 0.2607, 0.6265, 0.1361], ["F", "2i", 0.4654, 0.9791, 0.8658], ["F", "2i", 0.4898, 0.2318, 0.3672]], "relaxed_in": "r²SCAN", "starting_structure": "a measured one from the Crystallography Open Database"}, "values": {"infrared_active_lines": 24, "strongest_line_cm-1": 559, "its_intensity_km_per_mol": 628, "total_intensity_km_per_mol": 2020, "highest_polar_longitudinal_frequency_cm-1": 647, "lines": [{"frequency_cm-1": 52, "symmetry": "Ag", "relative_intensity": null, "raman_active": true, "kinetic_energy": "F 53%, Pd 47%"}, {"frequency_cm-1": 76, "symmetry": "Au", "relative_intensity": 0, "raman_active": false, "kinetic_energy": "F 54%, Ag 46%"}, {"frequency_cm-1": 76, "symmetry": "Ag", "relative_intensity": null, "raman_active": true, "kinetic_energy": "F 53%, Pd 47%"}, {"frequency_cm-1": 82, "symmetry": "Au", "relative_intensity": 0, "raman_active": false, "kinetic_energy": "Ag 53%, F 47%"}, {"frequency_cm-1": 102, "symmetry": "Au", "relative_intensity": 2, "raman_active": false, "kinetic_energy": "Ag 58%, F 41%"}, {"frequency_cm-1": 111, "symmetry": "Ag", "relative_intensity": null, "raman_active": true, "kinetic_energy": "F 88%"}, {"frequency_cm-1": 116, "symmetry": "Ag", "relative_intensity": null, "raman_active": true, "kinetic_energy": "F 95%"}, {"frequency_cm-1": 126, "symmetry": "Au", "relative_intensity": 3, "raman_active": false, "kinetic_energy": "Ag 51%, F 42%"}, {"frequency_cm-1": 126, "symmetry": "Ag", "relative_intensity": null, "raman_active": true, "kinetic_energy": "F 68%, Pd 32%"}, {"frequency_cm-1": 128, "symmetry": "Au", "relative_intensity": 2, "raman_active": false, "kinetic_energy": "F 48%, Ag 47%"}, {"frequency_cm-1": 155, "symmetry": "Au", "relative_intensity": 4, "raman_active": false, "kinetic_energy": "Ag 48%, F 46%"}, {"frequency_cm-1": 162, "symmetry": "Au", "relative_intensity": 6, "raman_active": false, "kinetic_energy": "Ag 47%, F 44%"}, {"frequency_cm-1": 164, "symmetry": "Au", "relative_intensity": 10, "raman_active": false, "kinetic_energy": "F 48%, Ag 45%"}, {"frequency_cm-1": 177, "symmetry": "Ag", "relative_intensity": null, "raman_active": true, "kinetic_energy": "F 99%"}, {"frequency_cm-1": 185, "symmetry": "Au", "relative_intensity": 0, "raman_active": false, "kinetic_energy": "F 89%"}, {"frequency_cm-1": 210, "symmetry": "Ag", "relative_intensity": null, "raman_active": true, "kinetic_energy": "F 98%"}, {"frequency_cm-1": 213, "symmetry": "Au", "relative_intensity": 0, "raman_active": false, "kinetic_energy": "F 90%"}, {"frequency_cm-1": 220, "symmetry": "Au", "relative_intensity": 0, "raman_active": false, "kinetic_energy": "F 88%"}, {"frequency_cm-1": 222, "symmetry": "Ag", "relative_intensity": null, "raman_active": true, "kinetic_energy": "F 94%"}, {"frequency_cm-1": 240, "symmetry": "Ag", "relative_intensity": null, "raman_active": true, "kinetic_energy": "F 95%"}, {"frequency_cm-1": 241, "symmetry": "Ag", "relative_intensity": null, "raman_active": true, "kinetic_energy": "F 96%"}, {"frequency_cm-1": 249, "symmetry": "Au", "relative_intensity": 0, "raman_active": false, "kinetic_energy": "F 86%"}, {"frequency_cm-1": 253, "symmetry": "Ag", "relative_intensity": null, "raman_active": true, "kinetic_energy": "F 94%"}, {"frequency_cm-1": 254, "symmetry": "Au", "relative_intensity": 0, "raman_active": false, "kinetic_energy": "F 75%"}, {"frequency_cm-1": 265, "symmetry": "Au", "relative_intensity": 0, "raman_active": false, "kinetic_energy": "F 70%, Pd 24%"}, {"frequency_cm-1": 266, "symmetry": "Ag", "relative_intensity": null, "raman_active": true, "kinetic_energy": "F 81%, Pd 19%"}, {"frequency_cm-1": 305, "symmetry": "Ag", "relative_intensity": null, "raman_active": true, "kinetic_energy": "F 92%"}, {"frequency_cm-1": 309, "symmetry": "Au", "relative_intensity": 0, "raman_active": false, "kinetic_energy": "F 80%, Ag 18%"}, {"frequency_cm-1": 312, "symmetry": "Ag", "relative_intensity": null, "raman_active": true, "kinetic_energy": "F 95%"}, {"frequency_cm-1": 325, "symmetry": "Ag", "relative_intensity": null, "raman_active": true, "kinetic_energy": "F 87%"}, {"frequency_cm-1": 347, "symmetry": "Au", "relative_intensity": 3, "raman_active": false, "kinetic_energy": "F 81%"}, {"frequency_cm-1": 362, "symmetry": "Au", "relative_intensity": 2, "raman_active": false, "kinetic_energy": "F 78%"}, {"frequency_cm-1": 367, "symmetry": "Au", "relative_intensity": 2, "raman_active": false, "kinetic_energy": "F 77%"}, {"frequency_cm-1": 492, "symmetry": "Ag", "relative_intensity": null, "raman_active": true, "kinetic_energy": "F 88%", "motion": "stretches Pd–F"}, {"frequency_cm-1": 508, "symmetry": "Ag", "relative_intensity": null, "raman_active": true, "kinetic_energy": "F 92%", "motion": "stretches Pd–F"}, {"frequency_cm-1": 526, "symmetry": "Ag", "relative_intensity": null, "raman_active": true, "kinetic_energy": "F 97%", "motion": "stretches Pd–F"}, {"frequency_cm-1": 526, "symmetry": "Au", "relative_intensity": 35, "raman_active": false, "kinetic_energy": "F 93%", "motion": "stretches Pd–F"}, {"frequency_cm-1": 534, "symmetry": "Au", "relative_intensity": 34, "raman_active": false, "kinetic_energy": "F 93%", "motion": "stretches Pd–F"}, {"frequency_cm-1": 543, "symmetry": "Au", "relative_intensity": 1, "raman_active": false, "kinetic_energy": "F 98%", "motion": "stretches Pd–F"}, {"frequency_cm-1": 543, "symmetry": "Ag", "relative_intensity": null, "raman_active": true, "kinetic_energy": "F 81%, Pd 19%", "motion": "stretches Pd–F"}, {"frequency_cm-1": 559, "symmetry": "Au", "relative_intensity": 100, "raman_active": false, "kinetic_energy": "F 74%, Pd 26%", "motion": "stretches Pd–F"}, {"frequency_cm-1": 585, "symmetry": "Au", "relative_intensity": 52, "raman_active": false, "kinetic_energy": "F 79%, Pd 21%", "motion": "stretches Pd–F"}, {"frequency_cm-1": 586, "symmetry": "Ag", "relative_intensity": null, "raman_active": true, "kinetic_energy": "F 79%, Pd 21%", "motion": "stretches Pd–F"}, {"frequency_cm-1": 592, "symmetry": "Au", "relative_intensity": 62, "raman_active": false, "kinetic_energy": "F 78%, Pd 22%", "motion": "stretches Pd–F"}, {"frequency_cm-1": 622, "symmetry": "Ag", "relative_intensity": null, "raman_active": true, "kinetic_energy": "F 75%, Pd 25%", "motion": "stretches Pd–F"}]}, "ground_state": {"method": "r²SCAN", "program": "dft", "energy_above_hull_meV_per_atom": 0, "magnetic_order": "ferromagnetic"}, "notes_on_the_results": {"notes": ["The Born charges, as means over directions and each element's atoms, are 2.61 for Ag, 2.99 for Pd and −0.93 for F. A line's dipole needn't follow from the mean Born charges, since their principal values run from 1.82 to 3.14 for Ag and from −2.34 to −0.23 for F.", "The remaining notes are on the crystal's structure and ground state.", "Without a U, the gap in r²SCAN of a compound with moments on an open d shell can be several times too narrow."]}, "run_times": {"this_property": ["r²SCAN finite-difference Γ-point phonons with their ground state (16 atoms, 192 k-points, spin-polarised): 26 min on 16 vCPUs (AMD EPYC).", "r²SCAN single point with Berry-phase polarisation, 49 runs (16 atoms, 256 k-points, spin-polarised): 2.4 to 7.4 min each on 16 vCPUs (AMD EPYC), summing to 2.8 h.", "HSE06 single point (16 atoms, 60 k-points, spin-polarised): 91 s on 16 vCPUs (AMD EPYC).", "HSE06 DFPT permittivity and Born charges with their ground state (16 atoms, 60 k-points, spin-polarised): 45 min on 32 vCPUs (AMD EPYC).", "Together these used 77 vCPU-hours."]}}